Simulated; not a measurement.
{"formula": "CaAlGe", "space_group": "Pnma", "property": "electric field gradients and quadrupole couplings", "method": {"name": "r²SCAN", "program": "dft", "known_error": "In our tests on 74 crystals, 83 quadrupole couplings of various elements lay typically 10% from the measured ones, and within 25% four times in five, though small ones can be far off."}, "notes": ["The gradients are for atoms at rest. Vzz is the tensor's principal value of largest size. A coupling is the size of eQVzz/h, for the isotope's tabulated quadrupole moment Q (Stone, IAEA, INDC(NDS)-0833, 2021)."], "caution": "Some of these results are doubtful; see the notes after them.", "values": {"sites": {"Ca": {"Vzz_1e21_V_per_m2": 0.3, "asymmetry": 0.7, "isotope": "43Ca", "quadrupole_coupling_size_MHz": 0.297, "highest_NQR_line_MHz": 0.06}, "Al": {"Vzz_1e21_V_per_m2": 0.87, "asymmetry": 0.46, "Vzz_axis": "at 66° to its shortest bond (to Ge)", "isotope": "27Al", "quadrupole_coupling_size_MHz": 3.09, "highest_NQR_line_MHz": 0.894}, "Ge": {"Vzz_1e21_V_per_m2": 8.01, "asymmetry": 0.21, "isotope": "73Ge", "quadrupole_coupling_size_MHz": 37.9, "highest_NQR_line_MHz": 6.3}}}, "structure": {"cell": {"a": 7.09, "b": 4.131, "c": 8.9}, "sites": [["Ca", "4c", 0.0228, 0.25, 0.1814], ["Al", "4c", 0.1404, 0.25, 0.5613], ["Ge", "4c", 0.2757, 0.25, 0.8992]], "relaxed_in": "r²SCAN", "starting_structure": "a calculated one from the Alexandria database"}, "ground_state": {"method": "r²SCAN", "program": "dft", "energy_above_hull_meV_per_atom": 60, "magnetic_order": "none"}, "notes_on_the_results": {"notes": ["By Löwdin's projections, Al's p orbital along the axis of Vzz holds 0.71 electrons, and the two across it 0.67 each on average. These counts move charge from anions to cations, so they compare only between sites with like neighbours, and to about 0.03 electron. In our tests an imbalance of under 0.2 electron followed the gradient poorly.", "At Ca and Ge, a coarser mesh of k-points may change the gradient by up to a quarter, or by 0.04 × 10²¹ V/m² where it is small.", "The remaining notes are on the crystal's structure and ground state.", "Another structure of this formula, one built by analogy with a form of CaGaGe, in space group P6_3/mmc, lies 42 meV per atom below the crystal."]}, "run_times": {"this_property": ["r²SCAN single point with electric field gradients (12 atoms, 756 k-points): 11 s on 16 vCPUs (AMD EPYC).", "r²SCAN single point with electric field gradients (12 atoms, 320 k-points): 22 s on 4 vCPUs (AMD EPYC).", "r²SCAN single point (12 atoms, 320 k-points): 17 s on 4 vCPUs (AMD EPYC).", "Together these used 5.5 vCPU-minutes."]}}